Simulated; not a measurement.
{"material": "Na₀.₅Ag₀.₅NbO₃/CaSn₀.₅Ti₀.₅O₃ on SrTiO₃(001)", "family": "junctions of perovskite oxides", "design": {"substrate": "SrTiO3", "face": "001", "first": "Na0.5Ag0.5NbO3", "second": "CaSn0.5Ti0.5O3"}, "junction": "Na₀.₅Ag₀.₅NbO₃/CaSn₀.₅Ti₀.₅O₃ on SrTiO₃(001)", "structure": "perovskite", "substrate": "SrTiO₃", "face": "(001)", "method": {"program": "dft", "version": "0.2.0 for most permittivities and relaxations of superlattices", "settings": "PAW at 520 eV. Each layer is relaxed in r²SCAN as a strained bulk crystal. Its band edges are those of a dielectric-dependent hybrid, which is PBE0 with its share of exact exchange set once to the inverse of the layer's electronic permittivity in r²SCAN. r²SCAN adds the shifts from a finer k-mesh and from spin–orbit coupling. The potentials at the atoms of an r²SCAN superlattice line up the two layers, whose middles are held while the interfaces relax, and the barriers are the mean of its two interfaces'."}, "check_against_measurements": {"summary": "The barrier for holes was compared with five measured junctions (Schafranek et al., 2011; Treske et al., 2015; Baniecki et al., 2017; Kim et al., 2019; Hoffmann et al., 2026), which are too few for a verdict. Two of the five are photoemission values that their authors think 0.3 and 0.4 eV too small, and two more junctions were left out since laboratories disagree. Its mean error was 0.58 eV in a value, more than the measured values' mean size of 0.34 eV, and 0.43 eV in a change between two junctions, which beats predicting no change (0.73 eV) only through one of the five. Two barriers calculated as 1.1 eV were measured as 0.16 and 0.30 eV, and one calculated as −0.54 eV as 0.15 eV. HSE06, which hadn't been chosen beforehand, did better on the same five, with 0.37 eV in a value and 0.16 eV in a change. The barrier for electrons did worse than predicting no change, with a mean error of 1.2 eV on six junctions, whose values were derived from valence offsets and gaps, or from tunnelling fits that their authors call underestimates (Kim et al., 2017 and 2019; Cho et al., 2021). Alloys and the gaps are unchecked.", "properties": {"barrier for holes": {"bar": "missed, with too few cases, an error in a change of 0.43 eV, against a bar of 0.35 and 0.73 for predicting no change, and an error in a value of 0.58 eV, against a bar of 0.17", "least_change_taken_as_resolved": "0.75 eV"}}, "failed": {"barrier for electrons": "an error in a change of 0.83 eV, against a bar of 0.13 and 0.27 for predicting no change"}}, "warnings": "An alloy is one small ordered cell, the interfaces are undoped, and the atoms don't vibrate. Whether a layer could be grown, or would relax its strain, separate or take another structure, is untested. Each bulk layer keeps a centre of inversion, so a ferroelectric is calculated unpolarised. The superlattice's free planes can polarise. In five junctions with a titanate, barring their moves in the plane changed the r²SCAN line-up by up to 0.05 eV. Relaxed in the DFT code's r²SCAN, eleven alloys' lattice constants lay from 0.1% below to 0.8% above the interpolated ones, so an alloy's strains can be out by that much. Two B cations in equal amounts are in rock-salt order, whose gap may be far from a random alloy's. The layers share an AO plane at one interface and a BO₂ plane at the other, and the barriers are the mean of the two. Those planes leave no charge even where the cations' valences differ, so any electron gas is left out.", "definitions": "The barrier for electrons is the second layer's conduction edge less the first's, and that for holes is the first's valence edge less the second's. Of the four methods, the last is the result, and the only one that the check against measurements speaks of. The substrate only sets the lattice in the plane. Strain is positive under tension, against a lattice that in an alloy is interpolated linearly between calculated ones.", "barriers_from_the_first_layer_into_the_second_eV": {"r²SCAN": {"electrons": 1.31, "holes": 0.741}, "HSE06": {"electrons": 1.521, "holes": 0.662}, "dielectric-dependent hybrid": {"electrons": 1.647, "holes": 1.052}, "that hybrid with spin–orbit coupling": {"electrons": 1.647, "holes": 1.139}}, "calculated_alignment": "straddling (type I)", "layers": [{"material": "Na₀.₅Ag₀.₅NbO₃", "is_an_ordered_model_of_an_alloy": true, "strains_along_the_cell_vectors_in_the_plane_percent": [0.02, 0.02], "principal_strains_in_the_plane_percent": [0.02, 0.02], "strain_along_the_growth_percent": 0.39, "mean_bonds_A": {"Nb–O": 1.989}, "mean_B_O_B_angles_degrees": {"in the plane": 158.3, "across the plane": 160.6}, "electronic_permittivity_r2scan": 6.39, "share_of_exact_exchange": 0.157, "orbitals_of_the_edges_r2scan": {"valence": {"O 2p": 0.421, "Ag 4d": 0.577}, "conduction": {"Nb 4d": 0.999}}, "gap_eV": {"r²SCAN": 1.638, "HSE06": 2.645, "dielectric-dependent hybrid": 2.578, "that hybrid with spin–orbit coupling": 2.487}, "structure_before_relaxing_A": {"symbols": ["O", "O", "O", "O", "O", "O", "O", "O", "O", "O", "O", "O", "Nb", "Nb", "Nb", "Nb", "Na", "Ag", "Na", "Ag"], "cell": [[5.524, 0.0, 0.0], [0.0, 5.524, 0.0], [0.0, 0.0, 7.810152]], "positions": [[1.2429, 1.5191, -0.195246], [4.0049, 1.2429, 0.195246], [1.5191, 4.2811, -0.195246], [4.2811, 4.0049, 0.195246], [0.276211, 0.0, 1.952538], [2.485789, 2.762, 1.952538], [1.2429, 1.5191, 4.100322], [4.0049, 1.2429, 3.709829], [1.5191, 4.2811, 4.100322], [4.2811, 4.0049, 3.709829], [-0.276211, 0.0, 5.857614], [3.038211, 2.762, 5.857614], [0.0, 0.0, 0.0], [2.762, 2.762, 0.0], [0.0, 0.0, 3.905076], [2.762, 2.762, 3.905076], [2.762, 0.0, 1.952538], [0.0, 2.762, 1.952538], [2.762, 0.0, 5.857614], [0.0, 2.762, 5.857614]]}, "structure_after_relaxing_A": {"symbols": ["O", "O", "O", "O", "O", "O", "O", "O", "O", "O", "O", "O", "Nb", "Nb", "Nb", "Nb", "Na", "Ag", "Na", "Ag"], "cell": [[5.524, 0.0, 0.0], [0.0, 5.524, 0.0], [0.0, 0.0, 7.841228]], "positions": [[1.200118, 1.561859, 7.505233], [3.911025, 1.149059, 0.002212], [1.612975, 4.374941, 7.839017], [4.323882, 3.962141, 0.335995], [0.205669, 0.265751, 1.960307], [2.493783, 2.560251, 1.960307], [1.200118, 1.561859, 4.256609], [3.911025, 1.149059, 3.918402], [1.612975, 4.374941, 3.922826], [4.323882, 3.962141, 3.584619], [5.318331, -0.265751, 5.880921], [3.030217, 2.963749, 5.880921], [0.0, 0.0, -0.0], [2.762, 2.762, -0.0], [0.0, 0.0, 3.920614], [2.762, 2.762, 3.920614], [2.78318, -0.02218, 1.960307], [0.037317, 2.723422, 1.960307], [2.74082, 0.02218, 5.880921], [-0.037317, 2.800578, 5.880921]]}}, {"material": "CaSn₀.₅Ti₀.₅O₃", "is_an_ordered_model_of_an_alloy": true, "strains_along_the_cell_vectors_in_the_plane_percent": [0.49, 0.49], "principal_strains_in_the_plane_percent": [0.49, 0.49], "strain_along_the_growth_percent": -0.4, "mean_bonds_A": {"Sn–O": 2.059, "Ti–O": 1.967}, "mean_B_O_B_angles_degrees": {"in the plane": 151.1, "across the plane": 149.7}, "electronic_permittivity_r2scan": 4.57, "share_of_exact_exchange": 0.219, "orbitals_of_the_edges_r2scan": {"valence": {"O 2p": 0.989}, "conduction": {"O 2s": 0.062, "O 2p": 0.089, "Sn 5s": 0.149, "Ti 4s": 0.005, "Ti 3d": 0.693}}, "gap_eV": {"r²SCAN": 3.69, "HSE06": 4.828, "dielectric-dependent hybrid": 5.277, "that hybrid with spin–orbit coupling": 5.273}, "structure_before_relaxing_A": {"symbols": ["O", "O", "O", "O", "O", "O", "O", "O", "O", "O", "O", "O", "Sn", "Ti", "Ti", "Sn", "Ca", "Ca", "Ca", "Ca"], "cell": [[5.524, 0.0, 0.0], [0.0, 5.524, 0.0], [0.0, 0.0, 7.751179]], "positions": [[1.2429, 1.5191, -0.193778], [4.0049, 1.2429, 0.193778], [1.5191, 4.2811, -0.193778], [4.2811, 4.0049, 0.193778], [0.276202, 0.0, 1.937795], [2.485798, 2.762, 1.937795], [1.2429, 1.5191, 4.069367], [4.0049, 1.2429, 3.681812], [1.5191, 4.2811, 4.069367], [4.2811, 4.0049, 3.681812], [-0.276202, 0.0, 5.813384], [3.038202, 2.762, 5.813384], [0.0, 0.0, 0.0], [2.762, 2.762, 0.0], [0.0, 0.0, 3.87559], [2.762, 2.762, 3.87559], [2.762, 0.0, 1.937795], [0.0, 2.762, 1.937795], [2.762, 0.0, 5.813384], [0.0, 2.762, 5.813384]]}, "structure_after_relaxing_A": {"symbols": ["O", "O", "O", "O", "O", "O", "O", "O", "O", "O", "O", "O", "Sn", "Ti", "Ti", "Sn", "Ca", "Ca", "Ca", "Ca"], "cell": [[5.524, 0.0, 0.0], [0.0, 5.524, 0.0], [-0.015938, 0.0, 7.743014]], "positions": [[1.157388, 1.652725, 7.382281], [3.860829, 1.170388, 0.372778], [1.647233, 4.353612, 7.370236], [4.350674, 3.871275, 0.360733], [0.49749, 0.150232, 1.982811], [2.256541, 2.912232, 1.888696], [1.09086, 1.591612, 4.244285], [3.927357, 1.109275, 3.510774], [1.580705, 4.414725, 4.23224], [4.417202, 3.932388, 3.498729], [5.010572, -0.150232, 5.760203], [3.251522, 2.611768, 5.854318], [0.0, 0.0, 0.0], [2.762, 2.762, -0.0], [-0.007969, 0.0, 3.871507], [2.754031, 2.762, 3.871507], [2.810388, -0.24452, 1.934656], [-0.056357, 2.51748, 1.936851], [2.697674, 0.24452, 5.808358], [0.040419, 3.00652, 5.806163]]}}], "superlattice": {"thicknesses_A": {"CaSn₀.₅Ti₀.₅O₃": 21.3, "Na₀.₅Ag₀.₅NbO₃": 25.5}, "atoms_held": [1, 3, 6, 8, 11, 14, 17, 20, 23, 26, 29, 31, 34, 36, 39, 42, 45, 48, 51, 53, 56, 59, 63, 66, 70, 73, 76, 79, 82, 85, 89, 92, 95, 98, 102, 105, 108, 111, 115, 118], "structure_before_relaxing_A": {"symbols": ["O", "O", "O", "O", "O", "O", "O", "O", "O", "O", "O", "O", "O", "O", "O", "O", "O", "O", "O", "O", "O", "O", "O", "O", "O", "O", "O", "O", "O", "O", "O", "O", "O", "Sn", "Sn", "Sn", "Ti", "Ti", "Ti", "Ti", "Ti", "Sn", "Sn", "Sn", "Ca", "Ca", "Ca", "Ca", "Ca", "Ca", "Ca", "Ca", "Ca", "Ca", "Ca", "O", "O", "O", "O", "O", "O", "O", "O", "O", "O", "O", "O", "O", "O", "O", "O", "O", "O", "O", "O", "O", "O", "O", "O", "O", "O", "O", "O", "O", "O", "O", "O", "O", "O", "O", "O", "O", "O", "O", "Nb", "Nb", "Nb", "Nb", "Nb", "Nb", "Nb", "Nb", "Nb", "Nb", "Nb", "Nb", "Nb", "Na", "Na", "Na", "Ag", "Ag", "Ag", "Na", "Na", "Na", "Na", "Ag", "Ag", "Ag"], "cell": [[5.524, 0.0, 0.0], [0.0, 5.524, 0.0], [-0.04383, 0.0, 46.77728]], "positions": [[1.129496, 1.652725, 46.416546], [1.157388, 1.652725, 7.382281], [1.14145, 1.652725, 15.125295], [3.844891, 1.170388, 8.115792], [3.828953, 1.170388, 15.858806], [1.619341, 4.353612, 46.404502], [1.647233, 4.353612, 7.370236], [1.631295, 4.353612, 15.11325], [4.334736, 3.871275, 8.103747], [4.318798, 3.871275, 15.846761], [0.49749, 0.150232, 1.982811], [0.481552, 0.150232, 9.725825], [0.465614, 0.150232, 17.468839], [2.256541, 2.912232, 1.888696], [2.240603, 2.912232, 9.63171], [2.224665, 2.912232, 17.374724], [1.09086, 1.591612, 4.244285], [1.074922, 1.591612, 11.987299], [1.058984, 1.591612, 19.730313], [3.927357, 1.109275, 3.510774], [3.911419, 1.109275, 11.253788], [3.895481, 1.109275, 18.996802], [1.580705, 4.414725, 4.23224], [1.564767, 4.414725, 11.975254], [1.548829, 4.414725, 19.718268], [4.417202, 3.932388, 3.498729], [4.401264, 3.932388, 11.241743], [4.385326, 3.932388, 18.984757], [5.010572, 5.373768, 5.760203], [4.994634, 5.373768, 13.503217], [3.251522, 2.611768, 5.854318], [3.235584, 2.611768, 13.597332], [3.219646, 2.611768, 21.340346], [-0.0, 0.0, -0.0], [5.508062, 0.0, 7.743014], [5.492124, 0.0, 15.486028], [2.746062, 2.762, 7.743014], [2.730124, 2.762, 15.486028], [5.516031, 0.0, 3.871507], [5.500093, 0.0, 11.614521], [5.484155, 0.0, 19.357535], [2.754031, 2.762, 3.871507], [2.738093, 2.762, 11.614521], [2.722155, 2.762, 19.357535], [2.810388, 5.27948, 1.934656], [2.79445, 5.27948, 9.67767], [2.778512, 5.27948, 17.420684], [5.467643, 2.51748, 1.936851], [5.451705, 2.51748, 9.679865], [5.435767, 2.51748, 17.422879], [2.697674, 0.24452, 5.808358], [2.681736, 0.24452, 13.551372], [0.040419, 3.00652, 5.806163], [0.024481, 3.00652, 13.549177], [0.008543, 3.00652, 21.292191], [1.156288, 1.561859, 22.9176], [1.156288, 1.561859, 30.758828], [1.156288, 1.561859, 38.600056], [3.867195, 1.149059, 23.255807], [3.867195, 1.149059, 31.097035], [3.867195, 1.149059, 38.938263], [3.911025, 1.149059, 0.002212], [1.569145, 4.374941, 23.251384], [1.569146, 4.374941, 31.092612], [1.569146, 4.374941, 38.93384], [4.280052, 3.962141, 23.58959], [4.280052, 3.962141, 31.430818], [4.280052, 3.962141, 39.272046], [4.323882, 3.962141, 0.335995], [0.16184, 0.265751, 25.213902], [0.16184, 0.265751, 33.05513], [0.16184, 0.265751, 40.896358], [2.449954, 2.560251, 25.213902], [2.449953, 2.560251, 33.05513], [2.449954, 2.560251, 40.896358], [1.156288, 1.561859, 27.510204], [1.156288, 1.561859, 35.351432], [1.156288, 1.561859, 43.19266], [3.867195, 1.149059, 27.171997], [3.867195, 1.149059, 35.013225], [3.867195, 1.149059, 42.854453], [1.569145, 4.374941, 27.176421], [1.569146, 4.374941, 35.017649], [1.569146, 4.374941, 42.858877], [4.280052, 3.962141, 26.838214], [4.280052, 3.962141, 34.679442], [4.280052, 3.962141, 42.52067], [5.274501, 5.258249, 21.293288], [5.274502, 5.258249, 29.134516], [5.274502, 5.258249, 36.975744], [5.274502, 5.258249, 44.816972], [2.986387, 2.963749, 29.134516], [2.986387, 2.963749, 36.975744], [2.986387, 2.963749, 44.816972], [5.480171, 0.0, 23.253595], [5.480171, 0.0, 31.094823], [5.480171, 0.0, 38.936051], [2.71817, 2.762, 23.253595], [2.71817, 2.762, 31.094823], [2.71817, 2.762, 38.936051], [2.762, 2.762, -0.0], [5.480171, 0.0, 27.174209], [5.480171, 0.0, 35.015437], [5.480171, 0.0, 42.856665], [2.71817, 2.762, 27.174209], [2.71817, 2.762, 35.015437], [2.71817, 2.762, 42.856665], [2.73935, 5.50182, 25.213902], [2.73935, 5.50182, 33.05513], [2.73935, 5.50182, 40.896358], [-0.006512, 2.723422, 25.213902], [-0.006512, 2.723422, 33.05513], [-0.006512, 2.723422, 40.896358], [2.69699, 0.02218, 21.293288], [2.69699, 0.02218, 29.134516], [2.69699, 0.02218, 36.975744], [2.69699, 0.02218, 44.816972], [5.442854, 2.800578, 29.134516], [5.442854, 2.800578, 36.975744], [5.442854, 2.800578, 44.816972]]}, "structure_after_relaxing_A": {"symbols": ["O", "O", "O", "O", "O", "O", "O", "O", "O", "O", "O", "O", "O", "O", "O", "O", "O", "O", "O", "O", "O", "O", "O", "O", "O", "O", "O", "O", "O", "O", "O", "O", "O", "Sn", "Sn", "Sn", "Ti", "Ti", "Ti", "Ti", "Ti", "Sn", "Sn", "Sn", "Ca", "Ca", "Ca", "Ca", "Ca", "Ca", "Ca", "Ca", "Ca", "Ca", "Ca", "O", "O", "O", "O", "O", "O", "O", "O", "O", "O", "O", "O", "O", "O", "O", "O", "O", "O", "O", "O", "O", "O", "O", "O", "O", "O", "O", "O", "O", "O", "O", "O", "O", "O", "O", "O", "O", "O", "O", "Nb", "Nb", "Nb", "Nb", "Nb", "Nb", "Nb", "Nb", "Nb", "Nb", "Nb", "Nb", "Nb", "Na", "Na", "Na", "Ag", "Ag", "Ag", "Na", "Na", "Na", "Na", "Ag", "Ag", "Ag"], "cell": [[5.524, 0.0, 0.0], [0.0, 5.524, 0.0], [-0.04383, 0.0, 46.77728]], "positions": [[1.093447, 1.7096, 46.509552], [1.157388, 1.652725, 7.382281], [1.144494, 1.649164, 15.126415], [3.844891, 1.170388, 8.115792], [3.834407, 1.173318, 15.866451], [1.718691, 4.482605, 46.535917], [1.647233, 4.353612, 7.370236], [1.627227, 4.351414, 15.111283], [4.334736, 3.871275, 8.103747], [4.316661, 3.879609, 15.86135], [0.485923, 0.163544, 1.98634], [0.481552, 0.150232, 9.725825], [0.469394, 0.137035, 17.474642], [2.260501, 2.906101, 1.912018], [2.240603, 2.912232, 9.63171], [2.226682, 2.911914, 17.375327], [1.092539, 1.601383, 4.251257], [1.074922, 1.591612, 11.987299], [1.011165, 1.626477, 19.693666], [3.932468, 1.123719, 3.51516], [3.911419, 1.109275, 11.253788], [3.91836, 1.136613, 18.988883], [1.586448, 4.425876, 4.233683], [1.564767, 4.414725, 11.975254], [1.49134, 4.38378, 19.709797], [4.418646, 3.940982, 3.517495], [4.401264, 3.932388, 11.241743], [4.355626, 3.949865, 19.045619], [5.011223, 5.378871, 5.763347], [4.994634, 5.373768, 13.503217], [3.255686, 2.613319, 5.861892], [3.235584, 2.611768, 13.597332], [3.175502, 2.650746, 21.368754], [0.011495, -0.014792, -0.018992], [5.508062, 0.0, 7.743014], [5.492452, 0.002616, 15.484569], [2.746062, 2.762, 7.743014], [2.72693, 2.762882, 15.493096], [5.518956, 0.003179, 3.871754], [5.500093, 0.0, 11.614521], [5.521695, 0.016589, 19.337249], [2.757007, 2.770397, 3.889113], [2.738093, 2.762, 11.614521], [2.706207, 2.741975, 19.366385], [2.809009, 5.302697, 1.943883], [2.79445, 5.27948, 9.67767], [2.799332, 5.277571, 17.446605], [5.469483, 2.514057, 1.970268], [5.451705, 2.51748, 9.679865], [5.424252, 2.533331, 17.454151], [2.699607, 0.248151, 5.816198], [2.681736, 0.24452, 13.551372], [0.040011, 3.01066, 5.813959], [0.024481, 3.00652, 13.549177], [-0.015821, 3.057612, 21.224713], [1.056285, 1.610586, 22.878405], [1.156288, 1.561859, 30.758828], [1.153921, 1.576298, 38.580727], [3.778298, 1.07482, 23.503697], [3.867195, 1.149059, 31.097035], [3.882356, 1.169265, 38.971851], [3.904951, 1.225354, 0.361784], [1.51864, 4.308802, 22.98487], [1.569146, 4.374941, 31.092612], [1.616885, 4.411097, 38.88363], [4.329894, 3.877277, 23.512265], [4.280052, 3.962141, 31.430818], [4.296218, 3.958557, 39.28329], [4.340002, 3.928536, 0.450573], [0.288374, 0.16631, 25.208696], [0.16184, 0.265751, 33.05513], [0.23373, 0.212089, 40.8878], [2.383673, 2.745676, 25.216179], [2.449953, 2.560251, 33.05513], [2.38601, 2.625978, 40.878589], [1.146572, 1.602646, 27.496522], [1.156288, 1.561859, 35.351432], [1.141287, 1.534356, 43.190391], [3.878833, 1.180922, 27.079572], [3.867195, 1.149059, 35.013225], [3.823062, 1.106967, 42.680948], [1.621732, 4.427143, 27.285421], [1.569146, 4.374941, 35.017649], [1.552024, 4.332639, 42.966886], [4.302432, 3.976402, 26.83631], [4.280052, 3.962141, 34.679442], [4.275255, 3.929994, 42.49633], [5.070014, 5.403767, 21.341404], [5.246258, 5.301874, 29.131534], [5.274502, 5.258249, 36.975744], [5.088103, 5.330823, 44.772257], [3.009858, 2.940967, 29.13408], [2.986387, 2.963749, 36.975744], [3.083368, 2.733253, 44.79067], [5.397283, 0.152788, 23.216074], [5.480171, 0.0, 31.094823], [5.504878, -0.143393, 38.968264], [2.724327, 2.868303, 23.266211], [2.71817, 2.762, 31.094823], [2.68383, 2.646525, 38.897499], [2.742409, 2.788026, -0.079019], [5.525348, -0.13413, 27.142263], [5.480171, 0.0, 35.015437], [5.432295, 0.12679, 42.88612], [2.695755, 2.65238, 27.196115], [2.71817, 2.762, 35.015437], [2.733665, 2.867133, 42.791247], [2.714814, 5.423784, 25.290235], [2.73935, 5.50182, 33.05513], [2.716469, 5.474035, 40.858412], [-0.037649, 2.668365, 25.232325], [-0.006512, 2.723422, 33.05513], [-0.03363, 2.667671, 40.886175], [2.670795, 0.19681, 21.258062], [2.739956, -0.021671, 29.16688], [2.69699, 0.02218, 36.975744], [2.687848, 0.16639, 44.723075], [5.432266, 2.79262, 29.149055], [5.442854, 2.800578, 36.975744], [5.480176, 2.877598, 44.800449]]}}, "run_times": ["r²SCAN relaxation of a strained layer in the DFT code, 4 runs (20 atoms): 31 to 58 s each on 16 vCPUs (AMD EPYC, Intel Xeon).", "r²SCAN bands and permittivity of a strained layer in the DFT code, 2 runs (20 atoms): 65 to 78 s each on 16 vCPUs (AMD EPYC).", "r²SCAN, HSE06, dielectric-dependent hybrid and spin–orbit levels of a strained layer in the DFT code, 2 runs (20 atoms): 129 to 151 s each on 16 vCPUs (AMD EPYC).", "r²SCAN relaxation of the superlattice (120 atoms): 389 s on 16 vCPUs (Intel Xeon)."]}